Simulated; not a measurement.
{"formula": "RbCdGaF6", "space_group": "Imma", "property": "refractive index and optical absorption", "method": {"name": "r²SCAN by independent particles, moved to HSE06's gap, without excitons, local fields, phonons or spin–orbit coupling", "program": "dft", "known_error": "In our tests on 54 crystals with direct gaps over 1.2 eV, it missed the refractive index measured below the gap by 3% on average, while Abbe numbers were about a quarter too high, and absorption near the edge was often only half the measured."}, "notes": ["The onsets rest on HSE06's gap, which is too narrow in such halides, and leave out excitons, which lower a real edge and so take back part of that error. In our tests on five, that gap lay from 1.5 eV under the measured edge of absorption to 0.3 above it.", "The remaining notes are on the crystal's structure and ground state.", "The gap of a halide in r²SCAN is typically 25 to 35% too narrow, by our tests."], "structure": {"cell": {"a": 7.443, "b": 7.449, "c": 10.087}, "sites": [["Rb", "4e", 0, 0.25, 0.6517], ["Cd", "4c", 0.25, 0.25, 0.25], ["Ga", "4a", 0, 0, 0], ["F", "4e", 0, 0.25, 0.3572], ["F", "4e", 0, 0.25, 1.0299], ["F", "16j", 0.1774, -0.0123, 0.1315]], "relaxed_in": "r²SCAN", "starting_structure": "a calculated one from the Alexandria database"}, "values": {"refractive_index_at_long_wavelengths": 1.46, "electronic_permittivity": 2.12, "refractive_index_at_589_nm": 1.46, "refractive_index_at_589_nm_by_polarisation": {"along a": 1.47, "along b": 1.47, "along c": 1.46}, "birefringence_at_long_wavelengths": 0.005, "birefringence_at_589_nm": 0.005, "abbe_number": 84, "onset_of_direct_absorption_at_1_per_μm_eV": 7.26, "onset_above_band_gap_eV": 0.92, "onset_of_direct_absorption_at_10_per_μm_eV": 7.72, "direct_absorption_at_589_nm_per_μm": 0, "efficiency_of_an_ideal_solar_cell_0.5_μm_thick_by_direct_absorption_percent": 0.0}, "ground_state": {"method": "r²SCAN", "program": "dft", "energy_above_hull_meV_per_atom": 19, "magnetic_order": "none"}, "notes_on_the_results": {"notes": ["Every transition is moved up by 1.37 eV, which makes the least direct gap 6.34 eV, as in HSE06. That is also its band gap.", "The transition across r²SCAN's least direct gap, at Γ, is forbidden or nearly so: its Kane energy 2|p|²/m is under 0.01 eV. The first transition at that point whose mean Kane energy is 1 eV or more lies 0.92 eV higher.", "Direct absorption that is under 1 per μm, but can still matter in a thick piece, begins at the least direct gap of 6.34 eV.", "Some polarisation reaches 1 per μm at 7.24 eV, and at 7.38 eV all of them do, a spread of 0.14 eV. By axis, it is first reached at 7.38 eV along a, 7.35 eV along b and 7.24 eV along c.", "Up to 13 eV, the mean ε₂, smoothed by 0.1 eV, has peaks of 0.92 at 8.5 eV and 1.0 at 11.6 eV."]}, "run_times": {"this_property": ["HSE06 single point with band energies (18 atoms, 3×3×3 k-mesh, bands at 6 k-points): 47 s on 16 vCPUs (Intel Xeon).", "r²SCAN single point with independent-particle optics (18 atoms, 4×4×4 k-mesh, 143 bands, k·p interpolation between the k-points): 1.9 min on 4 vCPUs (Intel Xeon).", "r²SCAN single point with independent-particle optics (18 atoms, 4×4×4 k-mesh, 1 k-point for the optics, 36 empty bands): 33 s on 4 vCPUs (Intel Xeon).", "Together these used 23 vCPU-minutes."]}}